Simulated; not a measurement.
{"series": "added X (15.9 per nm², or 1 for each (1×1) cell of the unreconstructed face), on bare Ru(0001)", "what_changes": "the halogen X", "about": "These values are gathered from the members' own records, and the series may have further members that aren't given here. A pair of members is compared in the methods that have both. The methods disagree on it if two put it in opposite orders, each by more than any stated margin, and it's otherwise too close to tell if one is within that margin. Signs are counted likewise. A percentage is null where the mean size is within the margin. Agreement between methods doesn't show that they're right.", "quantities": [{"quantity": "the mean energy of 1/2 X₂(g) → X(surface), in eV", "methods_and_checks": ["r²SCAN+rVV10, on the lowest structures that a search on learned potentials and DFT's relaxations found. A mean or a change counts from the starting surface. RPBE and rev-vdW-DF2 are single points on the r²SCAN+rVV10 structures and lattice, and of those only rev-vdW-DF2 has dispersion. The cell keeps the untreated lattice, so a modified layer can be strained. Energies have no zero-point, thermal or spin–orbit terms, and none is a barrier. Against measurements, r²SCAN+rVV10 overbound atoms on metals by a mean 12% of their bonds (28% for halogens), where RPBE erred by 5%, and its shifts of levels were off by 38%. Both missed our marks."], "members": [{"member": "F", "note": "The added atoms lie on the surface, and break none of its back bonds.", "r²SCAN+rVV10": -2.93, "RPBE": -2.21, "rev-vdW-DF2": -2.66}, {"member": "Cl", "note": "Back bonds broken in the cell: 9. Added atoms that lie beneath a neighbour: 3. Atoms other than H, N, O, S and halogens that lie over 1.2 Å from the starting places that they best match: 1 Ru (up to 4.8 Å; 1 lifted by over 1.5 Å, and at most 3.7).", "r²SCAN+rVV10": -1.6, "RPBE": -0.88, "rev-vdW-DF2": -1.4}, {"member": "Br", "note": "Back bonds broken in the cell: 17. Added atoms that lie beneath a neighbour: 6. Atoms other than H, N, O, S and halogens that lie over 1.2 Å from the starting places that they best match: 2 Ru (up to 7.3 Å; 2 lifted by over 1.5 Å, and at most 6.4). New bonds among the surface's own atoms: 1 Ru–Ru. Its own record lists a doubt.", "r²SCAN+rVV10": -1.32, "RPBE": -0.72, "rev-vdW-DF2": -1.12}], "agreement": {"margin": 0.03, "all methods": {"on_each_member's_sign": {"agree": 3, "disagree": 0}, "on_each_pair's_order": {"agree": 3, "disagree": 0}}, "RPBE against r²SCAN+rVV10": {"on_each_member's_sign": {"agree": 3, "disagree": 0}, "on_each_pair's_order": {"agree": 3, "disagree": 0}, "mean_difference": 0.68, "mean_absolute_difference_as_percent_of_the_mean_size": 34.9, "mean_absolute_difference_in_changes_between_members_as_percent_of_their_mean_size": 7.5}, "rev-vdW-DF2 against r²SCAN+rVV10": {"on_each_member's_sign": {"agree": 3, "disagree": 0}, "on_each_pair's_order": {"agree": 3, "disagree": 0}, "mean_difference": 0.223, "mean_absolute_difference_as_percent_of_the_mean_size": 11.5, "mean_absolute_difference_in_changes_between_members_as_percent_of_their_mean_size": 4.3}}}, {"quantity": "the change of the work function, in eV", "methods_and_checks": [{"for": ["F"], "about": "r²SCAN+rVV10, on the lowest structures that a search on learned potentials and DFT's relaxations found. A mean or a change counts from the starting surface. RPBE and rev-vdW-DF2 are single points on the r²SCAN+rVV10 structures and lattice, and of those only rev-vdW-DF2 has dispersion. The cell keeps the untreated lattice, so a modified layer can be strained. Energies have no zero-point, thermal or spin–orbit terms, and none is a barrier. Against measurements, r²SCAN+rVV10 overbound atoms on metals by a mean 12% of their bonds (28% for halogens), where RPBE erred by 5%, and its shifts of levels were off by 38%. Both missed our marks."}, {"for": ["Cl", "Br"], "about": "r²SCAN+rVV10, on the lowest structures that a search on learned potentials and DFT's relaxations found. A mean or a change counts from the starting surface. RPBE and rev-vdW-DF2 are single points on the r²SCAN+rVV10 structures and lattice, and of those only rev-vdW-DF2 has dispersion. The cell keeps the untreated lattice, so a modified layer can be strained. Energies have no zero-point, thermal or spin–orbit terms, and none is a barrier. Against measurements, r²SCAN+rVV10 overbound atoms on metals by a mean 12% of their bonds (28% for halogens), where RPBE erred by 5%, and its shifts of levels were off by 38%. Both missed our marks. A rebuilt layer's shift of levels depends on the structure that its search ended in, which all the methods share. In 76 such layers a second search moved it by a mean 22% (0.24 eV) in r²SCAN+rVV10, and by up to 2 eV, with a change of sign. It moved 78 plain overlayers' shifts by a mean 4%, and seven of those by 0.05 to 0.5 eV."}], "members": [{"member": "F", "r²SCAN+rVV10": 2.48, "RPBE": 2.29, "rev-vdW-DF2": 2.26}, {"member": "Cl", "r²SCAN+rVV10": 1.6, "RPBE": 1.64, "rev-vdW-DF2": 1.45}, {"member": "Br", "note": "Its own record lists a doubt.", "r²SCAN+rVV10": 1.16, "RPBE": 1.08, "rev-vdW-DF2": 0.83}], "agreement": {"margin": 0.03, "all methods": {"on_each_member's_sign": {"agree": 3, "disagree": 0}, "on_each_pair's_order": {"agree": 3, "disagree": 0}}, "RPBE against r²SCAN+rVV10": {"on_each_member's_sign": {"agree": 3, "disagree": 0}, "on_each_pair's_order": {"agree": 3, "disagree": 0}, "mean_difference": -0.0767, "mean_absolute_difference_as_percent_of_the_mean_size": 5.9, "mean_absolute_difference_in_changes_between_members_as_percent_of_their_mean_size": 17.4}, "rev-vdW-DF2 against r²SCAN+rVV10": {"on_each_member's_sign": {"agree": 3, "disagree": 0}, "on_each_pair's_order": {"agree": 3, "disagree": 0}, "mean_difference": -0.233, "mean_absolute_difference_as_percent_of_the_mean_size": 13.4, "mean_absolute_difference_in_changes_between_members_as_percent_of_their_mean_size": 13.6}}}, {"quantity": "the energy to take off RuX₄(g), in eV", "methods_and_checks": ["r²SCAN+rVV10. Each value is one local removal from the lowest structure that a search found, with ligands from within 5 Å. What stays behind was only relaxed, so a value is an upper bound, and can jump by several eV between members with the atom that was within reach and how well its hole heals. All the methods share those structures, so their agreement doesn't make such a jump a trend in etching. None has been checked against a measurement. RPBE and rev-vdW-DF2 are single points on the r²SCAN+rVV10 structures and lattice, and of those only rev-vdW-DF2 has dispersion. The cell keeps the untreated lattice, so a modified layer can be strained. Energies have no zero-point, thermal or spin–orbit terms, and none is a barrier."], "members": [{"member": "F", "note": "Bonds cut: 9 Ru–Ru and 13 Ru–F. It had 3 of its 4 ligands, but by the net change it left 2 of those behind, and took 3 from other atoms. With the rest in its lowest known form it would be 2.66 eV in r²SCAN+rVV10.", "r²SCAN+rVV10": 2.77, "RPBE": -0.71, "rev-vdW-DF2": 2.34}, {"member": "Cl", "note": "Bonds cut: 3 Ru–Cl. It had 4 of its 4 ligands already. With the rest in its lowest known form it would be 1.43 eV in r²SCAN+rVV10.", "r²SCAN+rVV10": 1.65, "RPBE": -0.46, "rev-vdW-DF2": 1.44}, {"member": "Br", "note": "Bonds cut: 1 Ru–Ru and 3 Ru–Br. It had 4 of its 4 ligands already. Its own record lists a doubt.", "r²SCAN+rVV10": 2.82, "RPBE": 1.2, "rev-vdW-DF2": 2.49}], "agreement": {"margin": 0.03, "all methods": {"on_each_member's_sign": {"agree": 1, "disagree": 2}, "on_each_pair's_order": {"agree": 2, "disagree": 1}}, "RPBE against r²SCAN+rVV10": {"on_each_member's_sign": {"agree": 1, "disagree": 2}, "on_each_pair's_order": {"agree": 2, "disagree": 1}, "mean_difference": -2.4, "mean_absolute_difference_as_percent_of_the_mean_size": 99.6, "mean_absolute_difference_in_changes_between_members_as_percent_of_their_mean_size": 159.0}, "rev-vdW-DF2 against r²SCAN+rVV10": {"on_each_member's_sign": {"agree": 3, "disagree": 0}, "on_each_pair's_order": {"agree": 3, "disagree": 0}, "mean_difference": -0.323, "mean_absolute_difference_as_percent_of_the_mean_size": 13.4, "mean_absolute_difference_in_changes_between_members_as_percent_of_their_mean_size": 18.8}}}, {"quantity": "the energy to take off RuX₃(g), in eV", "methods_and_checks": ["r²SCAN+rVV10. Each value is one local removal from the lowest structure that a search found, with ligands from within 5 Å. What stays behind was only relaxed, so a value is an upper bound, and can jump by several eV between members with the atom that was within reach and how well its hole heals. All the methods share those structures, so their agreement doesn't make such a jump a trend in etching. None has been checked against a measurement. RPBE and rev-vdW-DF2 are single points on the r²SCAN+rVV10 structures and lattice, and of those only rev-vdW-DF2 has dispersion. The cell keeps the untreated lattice, so a modified layer can be strained. Energies have no zero-point, thermal or spin–orbit terms, and none is a barrier."], "members": [{"member": "Cl", "note": "Bonds cut: 3 Ru–Cl. It had 3 of its 3 ligands already.", "r²SCAN+rVV10": 1.31, "RPBE": 0.05, "rev-vdW-DF2": 1.44}, {"member": "Br", "note": "Bonds cut: 1 Ru–Ru and 3 Ru–Br. It had 3 of its 3 ligands already. Its own record lists a doubt.", "r²SCAN+rVV10": 2.49, "RPBE": 1.38, "rev-vdW-DF2": 2.63}], "agreement": {"margin": 0.03, "all methods": {"on_each_member's_sign": {"agree": 2, "disagree": 0}, "on_each_pair's_order": {"agree": 1, "disagree": 0}}, "RPBE against r²SCAN+rVV10": {"on_each_member's_sign": {"agree": 2, "disagree": 0}, "on_each_pair's_order": {"agree": 1, "disagree": 0}, "mean_difference": -1.19, "mean_absolute_difference_as_percent_of_the_mean_size": 62.4, "mean_absolute_difference_in_changes_between_members_as_percent_of_their_mean_size": 12.7}, "rev-vdW-DF2 against r²SCAN+rVV10": {"on_each_member's_sign": {"agree": 2, "disagree": 0}, "on_each_pair's_order": {"agree": 1, "disagree": 0}, "mean_difference": 0.135, "mean_absolute_difference_as_percent_of_the_mean_size": 7.1, "mean_absolute_difference_in_changes_between_members_as_percent_of_their_mean_size": 0.8}}}]}